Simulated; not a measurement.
{"formula": "La8Ir5Cu", "space_group": "I-4", "property": "Bader charges", "method": {"name": "r²SCAN, with Bader's analysis of the density", "program": "our DFT code", "known_error": "In our tests on over 100 crystals, our DFT code's and VASP's mean charges of an element differed by 0.01 e in the median, and by about 0.3 e at most, in perchlorates, where our DFT code's match a calculation with all the electrons."}, "notes": ["A Bader charge is not an oxidation state: in a salt it's usually smaller, and in an alloy it also counts how the atoms share the space.", "Our own script averages the atoms' charges, and gives any maximum of the density on a bond between two like atoms of a non-metal or metalloid to those atoms.", "Electrons between the atoms, as in an electride, count as an atom's unless the density has a maximum there.", "The values leave out spin–orbit coupling."], "values": {"mean_charges_e": {"La": 1.32, "Ir": -1.88, "Cu": -1.15}, "mean_basin_volumes_Å3": {"La": 22.9, "Ir": 31.7, "Cu": 26.7}}, "structure": {"cell": {"a": 9.071, "c": 8.948}, "sites": [["La", "8g", 0.0559, 0.302, 0.9269], ["La", "8g", 0.0607, 0.1864, 0.3227], ["Ir", "2a", 0, 0, 0], ["Ir", "8g", 0.1341, 0.2458, 0.624], ["Cu", "2c", 0, 0.5, 0.25]], "relaxed_in": "r²SCAN", "starting_structure": "a calculated one from the Alexandria database"}, "ground_state": {"method": "r²SCAN", "program": "our DFT code", "energy_above_hull_meV_per_atom": 9, "magnetic_order": "none"}, "run_times": {"this_property": ["Our DFT code, r²SCAN single point with Bader charges (14 atoms, 256 k-points): 35 s on 16 vCPUs (Intel Xeon)."]}}